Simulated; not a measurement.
{"formula": "C15H10BF2NO", "space_group": "P-1", "property": "band gap under pressure", "method": {"name": "r²SCAN+rVV10, from cells of slightly less and more volume with the shape and atoms relaxed, at 0 K", "program": "dft", "known_error": "In our tests of r²SCAN on nine mostly stiff crystals without moments, the gap's dE/d ln V was on average 1.0 eV from the measured one and its dE/dP 7 meV per GPa, though a soft crystal's error per GPa can be many times that."}, "notes": ["Its molecules, chains or layers are only weakly bound to one another, so the modulus, and any slope per GPa, is rough.", "The remaining notes are on the crystal's structure and ground state.", "In a crystal of molecules, the gap in r²SCAN+rVV10 was typically 35 to 45% narrower than by G₀W₀ in our tests."], "caution": "Some of these results are doubtful; see the notes after them.", "structure": {"cell": {"a": 7.093, "b": 8.525, "c": 9.135, "alpha": 96.81, "beta": 95.9, "gamma": 91.75}, "sites": [["C", "2i", 0.1023, 0.4215, 0.322], ["C", "2i", 0.1103, 0.2703, 0.366], ["C", "2i", 0.1409, 0.4469, 0.1814], ["C", "2i", 0.1529, 0.1447, 0.2666], ["C", "2i", 0.1878, 0.3208, 0.0818], ["C", "2i", 0.193, 0.1663, 0.1224], ["C", "2i", 0.241, 0.0362, 0.0168], ["C", "2i", 0.2701, 0.8844, 0.0602], ["C", "2i", 0.2987, 0.9389, 0.7708], ["C", "2i", 0.3057, 0.9614, 0.6211], ["C", "2i", 0.3162, 0.7627, 0.9614], ["C", "2i", 0.3311, 0.786, 0.813], ["C", "2i", 0.3493, 0.8378, 0.5211], ["C", "2i", 0.3751, 0.6617, 0.7076], ["C", "2i", 0.386, 0.6879, 0.5634], ["H", "2i", 0.0636, 0.5207, 0.3968], ["H", "2i", 0.0781, 0.2504, 0.4758], ["H", "2i", 0.1313, 0.5631, 0.1456], ["H", "2i", 0.1493, 0.0272, 0.3003], ["H", "2i", 0.2577, 0.8656, 0.1735], ["H", "2i", 0.2785, 0.0749, 0.5843], ["H", "2i", 0.3421, 0.6468, 0.995], ["H", "2i", 0.3581, 0.8567, 0.4069], ["H", "2i", 0.3984, 0.5463, 0.7433], ["H", "2i", 0.4201, 0.5947, 0.4806], ["B", "2i", 0.2348, 0.2327, 0.8241], ["O", "2i", 0.2315, 0.3516, 0.9496], ["N", "2i", 0.2592, 0.0614, 0.8754], ["F", "2i", 0.0648, 0.2261, 0.7304], ["F", "2i", 0.3873, 0.2718, 0.749]], "relaxed_in": "r²SCAN+rVV10", "starting_structure": "a measured one from the Crystallography Open Database"}, "values": {"gap_slope_with_pressure_meV_per_GPa": -66.8, "gap_slope_with_log_volume_eV": 0.91, "least_direct_gap_slope_with_log_volume_eV": 0.86, "hydrostatic_bulk_modulus_GPa": 13.7}, "ground_state": {"method": "r²SCAN+rVV10", "program": "dft", "energy_above_hull_meV_per_atom": 175, "band_gap_eV": 2.16, "magnetic_order": "none"}, "notes_on_the_results": {"notes": ["With 2% less and more volume (steps of 0.02 in ln V), and the shape and atoms relaxed, the pressure changes by +0.30 and −0.25 GPa, which is a bulk modulus of 13.7 GPa. Each 1% of volume changes a by 0.51%, b by 0.20% and c by 0.27%, and the angles too.", "The r²SCAN+rVV10 gap changes by −18 meV when squeezed and by +18 meV when stretched, so dE/d ln V is 0.91 eV and dE/dP is −66.8 meV per GPa.", "The least direct gap changes by −17 meV when squeezed and by +17 meV when stretched, so its dE/d ln V is 0.86 eV and its dE/dP is −62.9 meV per GPa.", "A slope of under 1 eV in the volume is within the method's error, so even its sign is unsure.", "The remaining notes are on the crystal's structure and ground state.", "Its volume ends 8% smaller than in the measured structure from which it began. The calculation leaves out thermal and zero-point expansion."]}, "run_times": {"this_property": ["r²SCAN+rVV10 relaxation in a fixed cell, 11 runs (60 atoms, 80 k-points): from 43 s (3 steps) to 3.0 min (8 steps) on 16 vCPUs (Intel Xeon), summing to 17 min.", "r²SCAN+rVV10 single point with band energies, 3 runs (60 atoms, bands at 57 k-points): from 22 s (24 k-points) to 28 s (16 k-points) on 16 vCPUs (Intel Xeon), summing to 76 s.", "Together these used 4.9 vCPU-hours."]}}